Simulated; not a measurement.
{"formula": "BaSr2Ca10", "space_group": "Fmmm", "property": "electric field gradients and quadrupole couplings", "method": {"name": "r²SCAN", "program": "dft", "known_error": "In our tests on 74 crystals, none a known magnet or with a U, 83 quadrupole couplings lay typically 10% from the measured ones, but small ones can be far off, and in four salts with nearly degenerate d orbitals Fe's Mössbauer splittings were mostly 1.6 to 3 times too large."}, "notes": ["The gradients are for atoms at rest. Vzz is the tensor's principal value of largest size. A coupling is the size of eQVzz/h, for the isotope's tabulated quadrupole moment Q (Stone, IAEA, INDC(NDS)-0833, 2021). A site's number counts its element's sites in the structure's order.", "The gradients are those of the magnetic state, whose order, uneven filling of the orbitals or slight distortion can give a site a gradient or an asymmetry that the structure's symmetry forbids. Where it makes a site's atoms differ, the largest is given. An NQR line leaves out the hyperfine field of that order, which would split it."], "caution": "Some of these results are doubtful; see the notes after them.", "values": {"sites": {"Ba": {"Vzz_1e21_V_per_m2": 1.34, "asymmetry": 0.71, "Vzz_axis": "along a", "isotope": "137Ba", "quadrupole_coupling_size_MHz": 7.66, "highest_NQR_line_MHz": 4.14}, "Sr": {"Vzz_1e21_V_per_m2": 2.76, "asymmetry": 0.66, "isotope": "87Sr", "quadrupole_coupling_size_MHz": 20.3, "highest_NQR_line_MHz": 3.27}, "Ca1": {"Vzz_1e21_V_per_m2": -0.99, "asymmetry": 0.68, "isotope": "43Ca", "quadrupole_coupling_size_MHz": 0.977, "highest_NQR_line_MHz": 0.199}, "Ca2": {"Vzz_1e21_V_per_m2": -1.01, "asymmetry": 0.87, "isotope": "43Ca", "quadrupole_coupling_size_MHz": 0.998, "highest_NQR_line_MHz": 0.196}, "Ca3": {"Vzz_1e21_V_per_m2": 1.13, "asymmetry": 0.38, "isotope": "43Ca", "quadrupole_coupling_size_MHz": 1.11, "highest_NQR_line_MHz": 0.234}}}, "structure": {"cell": {"a": 7.452, "b": 18.562, "c": 18.567}, "sites": [["Ba", "4a", 0, 0, 0], ["Sr", "8d", 0.25, 0, 0.25], ["Ca", "8e", 0.25, 0.25, 0], ["Ca", "16m", 0, 0.1116, 0.3938], ["Ca", "16m", 0, 0.1817, 0.1767]], "relaxed_in": "r²SCAN", "starting_structure": "a calculated one from the Alexandria database"}, "ground_state": {"method": "r²SCAN", "program": "dft", "energy_above_hull_meV_per_atom": 90, "magnetic_order": "antiferromagnetic"}, "notes_on_the_results": {"notes": ["At Sr, Ca1, Ca2 and Ca3, a coarser mesh of k-points may change the gradient by up to a quarter, or by 0.04 × 10²¹ V/m² where it is small.", "Where the asymmetry is near 1, Vzz's sign and axis say little.", "The remaining notes are on the crystal's structure and ground state.", "DFT often gives a metal weak moments that the real one lacks, so this one's may not be real."]}, "run_times": {"this_property": ["r²SCAN single point with electric field gradients, 2 runs (26 atoms, spin-polarised): 24 min (48 k-points) and 43 min (80 k-points) on 16 vCPUs (Intel Xeon)."]}}